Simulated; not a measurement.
{"guest": "W", "face": "ScSi(010)", "about": "W in place of Si, from the face inwards. That bears on whether it gathers at the face of a growing film of ScSi, or is buried in it. The face was cut from the crystal with a = 3.98, b = 9.87, c = 3.66 Å, with Sc outermost.", "method": "Plane-wave PAW DFT in VASP 6.6.1, with its usual datasets at 450 eV. rev-vdW-DF2 made the structures, from the proposals of the learned potential PET-MAD. RPBE, BEEF-vdW and r²SCAN+rVV10 are single points on those, with all lengths scaled to each one's own lattice. The face is an ideal one, in a small cell with no other defect, and energies are electronic unless they say otherwise. The slab is Sc24Si24, 12.5 Å thick with its lowest 16 atoms held, in a cell of 0.58 nm² by 26.1 Å. Its k-mesh is 3×3 for structures and 4×4 shifted for energies, which are extrapolated from a Gaussian smearing of 0.2 eV, and have a dipole correction. The slab's runs have no spin, and each state was tested for a magnet from one start in rev-vdW-DF2. Against rev-vdW-DF2's, lengths are +1.2% in RPBE, +0.1% in BEEF-vdW, +0.2% in r²SCAN+rVV10. The guest is counted from solid W, and the atom that it replaces from solid Si, which needn't be in equilibrium with this compound.", "search": "One Si atom was replaced in each of 3 of its planes. At each site, PET-MAD relaxed 32 starts up to 1.5 Å off the site, and DFT the lowest one or two that stayed within 2.4 Å of it and left the other atoms on theirs. Any structure in which whole planes of the film had slid was set aside, even if lower, since these values are for the unfaulted film. The guest may be lower between the atoms, on top of the face, or where a neighbour has filled the site, none of which is sought here, and nor is any barrier.", "known_errors": ["Our check against measurements, mostly quoted ones, had only lone atoms in pure metals, with no halogen and only two on a lattice site. It added the interstitials' zero-point energies. For the deepest H's energy against the enthalpy of solution in the bulk, in 14 cases (H), rev-vdW-DF2 was off by a mean 0.11 eV (24% of their mean size), and by 21% in the changes between them, which met our mark. The first figure is 42% in RPBE, 52% in BEEF-vdW and 23% in r²SCAN+rVV10. For the face's state against the deepest, beside the enthalpy of segregation, in 15 cases (C, S, Si and H), rev-vdW-DF2 was off by a mean 0.29 eV (23% of their mean size), and by 56% in the changes between them, which missed our mark. The first figure is 25% in RPBE, 25% in BEEF-vdW and 30% in r²SCAN+rVV10. Those on a lattice site were off by 0.70 eV (50%) and 0.75 eV (79%), against measurements that we had marked beforehand as weak.", "In random samples, the differences between a case's states and tops moved by a mean 0.01 eV (1% of their mean size) and at most 0.10 eV, in 174 cases, with two more k-points each way in rev-vdW-DF2. Lone atoms' formation energies then moved by a mean 0.01 eV (1% of their mean size) and at most 0.14 eV, in 171 cases. The Bader charges' grid wasn't tested.", "Our DFT code, a second code with its own datasets, differed on the energies between states and tops by a mean 0.02 eV (1% of their mean size) and at most 0.14 eV, in 122 cases, and in r²SCAN+rVV10 by a mean 0.02 eV (1% of their mean size) and at most 0.15 eV, in 122 cases. It didn't repeat the formation energies.", "On lattice sites, a larger slab moved those differences in rev-vdW-DF2 by a mean 0.11 eV (13% of their mean size) and at most 0.53 eV, in 18 cases, and the formation energies by a mean 0.09 eV (5% of their mean size) and at most 0.59 eV, in 20 cases.", "Between the atoms, a larger slab moved those differences in rev-vdW-DF2 by a mean 0.08 eV (4% of their mean size) and at most 0.37 eV, in 9 cases, and the formation energies by a mean 0.05 eV (4% of their mean size) and at most 0.20 eV, in 9 cases.", "With three times the starts, on the same potential, 1 of 119 states and 1 of 15 tops were new or over 0.05 eV lower."], "sites": [{"site_under_the_outermost_atoms_Å": 0.4, "the_guest_lies": "in the site", "formation_energy_eV": {"rev-vdW-DF2": 3.57, "RPBE": 3.49, "BEEF-vdW": 3.63, "r²SCAN+rVV10": 3.88, "range": "0.39 eV, 11% of their mean size", "signs": "agree"}, "energy_over_that_at_5.4_Å_eV": {"rev-vdW-DF2": -0.15, "RPBE": -0.13, "BEEF-vdW": -0.12, "r²SCAN+rVV10": -0.15, "range": "0.03 eV, 22% of their mean size", "signs": "agree"}, "in_rev-vdW-DF2": {"move_off_the_site_Å": 0.13, "height_over_the_clean_face's_outermost_atoms_Å": -0.26, "nearest_neighbours_Å": {"Si": [2.53, 2.53], "Sc": [2.67, 2.67, 2.67, 2.67, 3.05, 3.05]}, "bader_charge_e": -1.45, "largest_move_of_a_film_atom_Å": 0.09, "it_and_its_neighbours_Å": "W 0.00 0.00 -0.26; Si 0.00 1.82 -2.02; Si 0.00 -1.82 -2.02; Sc -1.95 -1.80 0.07; Sc 1.95 -1.80 0.07; Sc -1.95 1.80 0.07; Sc 1.95 1.80 0.07; Sc -1.95 0.00 -2.61; Sc 1.95 0.00 -2.61"}}, {"site_under_the_outermost_atoms_Å": 2.1, "the_guest_lies": "beside or over the vacancy, rather than in it", "formation_energy_eV": {"rev-vdW-DF2": 3.24, "RPBE": 3.09, "BEEF-vdW": 3.22, "r²SCAN+rVV10": 3.45, "range": "0.36 eV, 11% of their mean size", "signs": "agree"}, "energy_over_that_at_5.4_Å_eV": {"rev-vdW-DF2": -0.48, "RPBE": -0.53, "BEEF-vdW": -0.52, "r²SCAN+rVV10": -0.58, "range": "0.10 eV, 19% of their mean size", "signs": "agree"}, "in_rev-vdW-DF2": {"move_off_the_site_Å": 1.06, "height_over_the_clean_face's_outermost_atoms_Å": -1.37, "nearest_neighbours_Å": {"Si": [2.51, 2.71, 2.74], "Sc": [2.65, 2.65, 2.7, 2.7]}, "bader_charge_e": -1.19, "largest_move_of_a_film_atom_Å": 1.32, "it_and_its_neighbours_Å": "W 0.00 0.00 -1.37; Si 0.00 -1.03 0.92; Sc 2.02 0.80 0.15; Sc -2.02 0.80 0.15; Sc -2.11 -1.01 -2.72; Sc 2.11 -1.01 -2.72; Si 0.00 2.56 -0.48; Si 0.00 -2.65 -2.05"}}, {"site_under_the_outermost_atoms_Å": 5.4, "the_guest_lies": "in the site", "formation_energy_eV": {"rev-vdW-DF2": 3.72, "RPBE": 3.62, "BEEF-vdW": 3.74, "r²SCAN+rVV10": 4.03, "range": "0.41 eV, 11% of their mean size", "signs": "agree"}, "in_rev-vdW-DF2": {"move_off_the_site_Å": 0.12, "height_over_the_clean_face's_outermost_atoms_Å": -5.27, "nearest_neighbours_Å": {"Si": [2.52, 2.52], "Sc": [2.73, 2.73, 2.73, 2.73, 2.76, 2.98, 2.98]}, "bader_charge_e": -1.5, "largest_move_of_a_film_atom_Å": 0.12, "it_and_its_neighbours_Å": "W 0.00 0.00 -5.27; Si 0.00 1.85 -6.98; Si 0.00 -1.85 -6.98; Sc -1.97 -1.84 -4.80; Sc -1.97 1.84 -4.80; Sc 1.97 -1.84 -4.80; Sc 1.97 1.84 -4.80; Sc 0.00 0.00 -2.50; Sc -1.94 0.00 -7.53; Sc 1.95 0.00 -7.53"}}], "doubts": ["Some of these results are doubtful; see the notes after them."], "notes_on_the_results": {"doubts": ["The state at 2.1 Å has one of the film's atoms 1.3 Å off its site, so its energy includes that rearrangement.", "The state at 5.4 Å may be a magnet, as its test with spin gave no usable energy."]}, "run_times": ["rev-vdW-DF2 single points on a crystal at several volumes in VASP, 3 runs (1 to 4 atoms): 395 to 665 s each on 16 vCPUs (AMD EPYC).", "RPBE single points on a crystal at several volumes in VASP, 3 runs (1 to 4 atoms): 21 to 237 s each on 16 vCPUs (AMD EPYC).", "BEEF-vdW single points on a crystal at several volumes in VASP, 3 runs (1 to 4 atoms): 228 to 801 s each on 16 vCPUs (AMD EPYC, Intel Xeon).", "r²SCAN+rVV10 single points on a crystal at several volumes in VASP, 3 runs (1 to 4 atoms): 94 to 716 s each on 16 vCPUs (AMD EPYC, Intel Xeon).", "a search with the learned potential PET-MAD, 4 runs (48 atoms): 39 to 52 s each on 16 vCPUs (AMD EPYC).", "rev-vdW-DF2 relaxation of a slab in VASP, with the learned potential PET-MAD choosing the steps, 5 runs (48 atoms): 479 to 656 s each on 16 vCPUs (AMD EPYC, Intel Xeon).", "rev-vdW-DF2 single point on a slab in VASP, with Bader's charges by critic2, 4 runs (48 atoms): 382 to 517 s each on 16 vCPUs (AMD EPYC, Intel Xeon).", "RPBE, BEEF-vdW and r²SCAN+rVV10 single points on a slab in VASP, 4 runs (48 atoms): 854 to 2,115 s each on 16 vCPUs (AMD EPYC).", "rev-vdW-DF2 test for spin in VASP, 4 runs (48 atoms): 1,075 to 2,840 s each on 16 vCPUs (AMD EPYC, Intel Xeon)."]}